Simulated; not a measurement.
{"formula": "ZrGeO4", "space_group": "I4_1/a", "property": "Bader charges", "method": {"name": "r²SCAN, with Bader's analysis of the density", "program": "our DFT code", "known_error": "In our tests on over 100 crystals, our DFT code's and VASP's mean charges of an element differed by 0.01 e in the median, and by about 0.3 e at most, in perchlorates, where our DFT code's match a calculation with all the electrons."}, "notes": ["A Bader charge is not an oxidation state: in a salt it's usually smaller, and in an alloy it also counts how the atoms share the space.", "Our own script averages the atoms' charges, and gives any maximum of the density on a bond between two like atoms of a non-metal or metalloid to those atoms.", "The remaining notes are on the crystal's structure and ground state.", "The gap in r²SCAN is typically 20 to 30% too narrow, by our tests."], "structure": {"origin_choice": 2, "cell": {"a": 4.873, "c": 10.594}, "sites": [["Zr", "4a", 0, 0.25, 0.125], ["Ge", "4b", 0, 0.25, 0.625], ["O", "16f", 0.1721, 0.0165, 0.2934]], "relaxed_in": "r²SCAN", "starting_structure": "a measured one from the Crystallography Open Database"}, "values": {"mean_charges_e": {"Zr": 2.74, "Ge": 2.52, "O": -1.32}, "mean_basin_volumes_Å3": {"Zr": 9.7, "Ge": 6.8, "O": 11.6}}, "ground_state": {"method": "r²SCAN", "program": "our DFT code", "energy_above_hull_meV_per_atom": 0, "magnetic_order": "none"}, "run_times": {"this_property": ["Our DFT code, r²SCAN single point with Bader charges (12 atoms, 288 k-points): 7 s on 4 vCPUs (AMD EPYC)."]}}